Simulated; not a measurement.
{"molecule": "B(NH2)(NHtBu)2", "what": "How aminobis(tert-butylamino)borane ionises, takes up an electron and breaks into ions, in the gas", "formula": "C8H22BN3", "ligands": {"NH2": "amido", "NHtBu": "tert-butylamido"}, "about": "Each species is calculated as one molecule in vacuum, in its lowest form found. Molecules are chosen to fill series, and some have never been made.", "series": ["The ions of M(NH2)(NHtBu)2, in the gas", "The ions of B(NH2)X2, in the gas", "Ions by the loss of NH2 from M(NH2)(NHtBu)2, in the gas", "Ions by the loss of NH2 from B(NH2)X2, in the gas", "Ions by the loss of NHtBu from M(NH2)(NHtBu)2, in the gas", "Ions by the loss of X from B(NH2)X2, in the gas"], "method": {"program": "PySCF 2.15.1, with density fitting. Our own code converges most of its orbitals, by direct minimisation, moves the atoms, and does some of its sums in a faster order.", "structures": "Relaxed in ωB97X-D3(BJ) and def2-TZVP (def2-SVP on C and H past 12 atoms), with core potentials beyond Kr, and with diffuse s and p functions for an anion. Differences of its forces gave the harmonic vibrations. Hirshfeld's charges and spins rest on spherical, spin-restricted Hartree–Fock atoms in their ground configurations, with fractional fillings.", "search": "A neutral's shapes, conformers and spins were searched with the learned potential OrbMol-v2, and then with DFT. Each ion was relaxed in its likely spins, first in def2-SVP, from the neutral's structure, from forms that the potential proposed and, with up to 8 atoms, from stretched and bent ones. It's the lowest form that any start reached, even if its bonds changed. Other isomers weren't searched for, and may lie lower.", "energies": "Differences of single points on those structures, with all electrons and scalar relativity (X2C), in x2c-TZVPPall with diffuse s, p and d functions (on H, x2c-TZVPall with a diffuse s). Each electronic state is the lowest found in ωB97X-D3(BJ), and the other methods start from it. Open shells are unrestricted, and so is a singlet where that was found to lower it. The main method is ωB97M-V, whose VV10 term is added after convergence, and B2GP-PLYP is a double hybrid. Each species has the spin that is lowest in ωB97M-V, unless all three other functionals put another lower. PBE0, and r²SCAN more so, tend to spread a hole or an extra electron too widely, which makes such ions too stable. An anion counts only if it holds its electron, in ωB97M-V and at its own structure, since the energy of one that doesn't depends on the basis.", "shared_terms": "Every method's value includes the same spin–orbit shift, from two-component X2C with Boettger's screening, in a split-valence basis, with 30% exact and 70% non-collinear Slater exchange, whose spin part is scaled where a transition metal's spin would otherwise change. In tests that scaling itself lowered a state by up to 0.14 eV (2% of an ionisation energy), and which states had it isn't recorded. The shift can also miss much of a degenerate level's lowering, which matters most in small radicals of heavy metals. Adiabatic values and thresholds are for 0 K, with the same unscaled zero-point energies. Vertical ones have none. An affinity is positive where the anion lies below the neutral.", "neutrals_whose_search_was_refined_in_PBE0-D3(BJ)_in_dft": ["B(NH2)(NHtBu)2", "B(NHtBu)2", "NH2", "NHtBu"]}, "checks_against_measurements": ["On 58 measured vertical ionisation energies of main-group molecules (all closed-shell, and mostly halides, hydrides and organics), ωB97M-V is off by a mean of 0.14 eV (1.3%), which passes the limit of 3% that was set beforehand, as do its trends. Its mean signed error is -0.7%, and its largest is 0.64 eV. Its differences between related molecules are 8% off, and 123 of the 123 that are clearly not zero have the right sign. The other methods' mean errors are PBE0-D3(BJ) 2.6% on 58, r²SCAN-D4 3.9% on 58, B2GP-PLYP-D3(BJ) 1.5% on 58, CCSD(T) 0.8% on 57.", "On 34 measured adiabatic ionisation energies of main-group molecules (mostly small hydrides, halides and alkyls, and none of Ga, In, Sn or Zn), ωB97M-V is off by a mean of 0.16 eV (1.6%), which passes the limit of 3% that was set beforehand, as do its trends. It had no case like this one, so this counts as unchecked.", "On 16 measured thresholds of dissociative ionisation (of halomethanes, three hydrides and three carbonyls), ωB97M-V is off by a mean of 0.25 eV (2.1%), which passes the limit of 3% that was set beforehand, as do its trends. It had no case like this one, so this counts as unchecked.", "Vertical affinities and the other thresholds have no check of their own."], "check_of_the_search": "120 of these molecules, of up to 25 atoms, were drawn at random and calculated again from other starts, with twice the search. Of 63 main-group ones, 59 kept their ionisation energies and adiabatic affinity within 0.05 eV (about 0.5% of an ionisation energy), and in 1 a value changed by over 0.2 eV or only one search found the ion. Of 57 with a transition metal, 54 kept their ionisation energies and adiabatic affinity within 0.05 eV (about 0.5% of an ionisation energy), and in none a value changed by over 0.2 eV or only one search found the ion.", "check_in_a_second_code": "Psi4 1.11 repeated ωB97M-V's single points for 56 small molecules drawn at random, from its own first guess and with no search for the electronic state. Of 99 adiabatic ionisation energies and affinities, 88 agree within 0.02 eV (about 0.2% of an ionisation energy, or 1% of an affinity), and 9 differ by over 0.1 eV. In 8 of those Psi4's total energies are the higher, as they would be if it stopped in a higher state. The median difference is 0.3 meV. ", "ionisation": {"vertical_ionisation_energy": {"eV": {"ωB97M-V": 7.97, "PBE0-D3(BJ)": 7.64, "r²SCAN-D4": 7.44, "B2GP-PLYP-D3(BJ)": 7.9}, "agreement": "They agree on its sign, and span 0.53 eV (7% of ωB97M-V's).", "of_which_eV": {"spin–orbit": 0.0}}, "adiabatic_ionisation_energy": {"eV": {"ωB97M-V": 7.73, "PBE0-D3(BJ)": 7.41, "r²SCAN-D4": 7.22, "B2GP-PLYP-D3(BJ)": 7.64}, "agreement": "They agree on its sign, and span 0.51 eV (7% of ωB97M-V's).", "of_which_eV": {"zero-point": 0.01, "spin–orbit": 0.0}}, "the_ion's_relaxation_from_the_neutral's_structure_in_ωB97M-V_eV": -0.25, "the_orbital_that_is_emptied_in_ωB97M-V": {"percent_on": {"N 2p": 86, "C 2p": 10}, "rms_radius_Å": 1.9, "without_that_electron_it_is_a": "doublet"}}, "attachment": {"notes": ["At the neutral's structure, B(NH2)(NHtBu)2⁻ isn't bound in these calculations, so no vertical affinity is given.", "No form of B(NH2)(NHtBu)2⁻ was found that holds its electron and lies less than 1 eV above B(NH2)(NHtBu)2, in ωB97X-D3(BJ) and without zero-point energy."]}, "breaking": {"a_threshold_is": "The least energy that an electron has to bring, for two parts at rest in their lowest forms. An ion can appear later than that, since no barrier or rate of breaking is calculated, and attachment happens only at the molecule's resonances, which aren't calculated either. A negative threshold means that the step gives out energy. To break a bond into neutrals or an ion pair, an electron usually has to excite the molecule first, which can take several eV more than the energy given. Only the breaks that are listed were calculated, and another, such as one within a ligand or the loss of H2 or HX, may need less.", "breaks": [{"parts": [{"species": "B(NHtBu)2", "name": "bis(tert-butylamido)boron", "spins": {"B(NHtBu)2": "doublet", "B(NHtBu)2⁺": "singlet", "B(NHtBu)2⁻": "singlet"}, "in_ωB97M-V_eV": {"adiabatic ionisation energy": 4.66, "adiabatic electron affinity": 0.26}}, {"species": "NH2", "name": "amino radical", "spins": {"NH2": "doublet", "NH2⁺": "triplet", "NH2⁻": "singlet"}, "in_ωB97M-V_eV": {"adiabatic ionisation energy": 11.11, "adiabatic electron affinity": 0.67}}], "thresholds": [{"bond dissociation energy at 0 K": "B(NH2)(NHtBu)2 → B(NHtBu)2 + NH2", "eV": {"ωB97M-V": 5.27, "PBE0-D3(BJ)": 4.98, "r²SCAN-D4": 4.79, "B2GP-PLYP-D3(BJ)": 5.1}, "agreement": "They agree on its sign, and span 0.48 eV (9% of ωB97M-V's).", "of_which_eV": {"zero-point": -0.26, "spin–orbit": 0.0}}, {"dissociative ionisation": "e⁻ + B(NH2)(NHtBu)2 → B(NHtBu)2⁺ + NH2 + 2 e⁻", "eV": {"ωB97M-V": 9.93, "PBE0-D3(BJ)": 9.86, "r²SCAN-D4": 9.75, "B2GP-PLYP-D3(BJ)": 9.85}, "agreement": "They agree on its sign, and span 0.18 eV (2% of ωB97M-V's).", "of_which_eV": {"zero-point": -0.2, "spin–orbit": 0.0}, "dissociation_energy_of_B(NH2)(NHtBu)2⁺_into_these_in_ωB97M-V_eV": 2.2}, {"dissociative ionisation": "e⁻ + B(NH2)(NHtBu)2 → B(NHtBu)2 + NH2⁺ + 2 e⁻", "eV": {"ωB97M-V": 16.38, "PBE0-D3(BJ)": 16.07, "r²SCAN-D4": 15.87, "B2GP-PLYP-D3(BJ)": 16.18}, "agreement": "They agree on its sign, and span 0.51 eV (3% of ωB97M-V's).", "of_which_eV": {"zero-point": -0.32, "spin–orbit": 0.0}, "dissociation_energy_of_B(NH2)(NHtBu)2⁺_into_these_in_ωB97M-V_eV": 8.65}, {"dissociative attachment": "e⁻ + B(NH2)(NHtBu)2 → B(NHtBu)2⁻ + NH2", "eV": {"ωB97M-V": 5.01, "PBE0-D3(BJ)": 4.92, "r²SCAN-D4": 4.73, "B2GP-PLYP-D3(BJ)": 4.98}, "agreement": "They agree on its sign, and span 0.28 eV (6% of ωB97M-V's).", "of_which_eV": {"zero-point": -0.35, "spin–orbit": 0.0}}, {"dissociative attachment": "e⁻ + B(NH2)(NHtBu)2 → B(NHtBu)2 + NH2⁻", "eV": {"ωB97M-V": 4.6, "PBE0-D3(BJ)": 4.44, "r²SCAN-D4": 4.26, "B2GP-PLYP-D3(BJ)": 4.45}, "agreement": "They agree on its sign, and span 0.34 eV (7% of ωB97M-V's).", "of_which_eV": {"zero-point": -0.27, "spin–orbit": 0.0}}, {"ion pair": "e⁻ + B(NH2)(NHtBu)2 → B(NHtBu)2⁺ + NH2⁻ + e⁻", "eV": {"ωB97M-V": 9.26, "PBE0-D3(BJ)": 9.32, "r²SCAN-D4": 9.22, "B2GP-PLYP-D3(BJ)": 9.21}, "agreement": "They agree on its sign, and span 0.11 eV (1% of ωB97M-V's).", "of_which_eV": {"zero-point": -0.21, "spin–orbit": 0.0}}]}, {"parts": [{"species": "B(NH2)(NHtBu)", "name": "amido(tert-butylamido)boron", "spins": {"B(NH2)(NHtBu)": "doublet", "B(NH2)(NHtBu)⁺": "singlet", "B(NH2)(NHtBu)⁻": "singlet"}, "in_ωB97M-V_eV": {"adiabatic ionisation energy": 5.11, "adiabatic electron affinity": 0.15}}, {"species": "NHtBu", "name": "tert-butylaminyl radical", "spins": {"NHtBu": "doublet", "NHtBu⁺": "singlet", "NHtBu⁻": "singlet"}, "in_ωB97M-V_eV": {"adiabatic ionisation energy, to NHtBu⁺ (rearranged)": 4.91, "adiabatic electron affinity": 0.74}, "notes": ["NHtBu⁺ has 1 stretched or broken C–C bond (2.46 Å) and 1 new C–N contact at a bonding distance (1.47 Å).", "In the search's def2-SVP, the lowest form with the neutral's bonds is a triplet 4.4 eV higher, which may not be a minimum."]}], "thresholds": [{"bond dissociation energy at 0 K": "B(NH2)(NHtBu)2 → B(NH2)(NHtBu) + NHtBu", "eV": {"ωB97M-V": 5.04, "PBE0-D3(BJ)": 4.74, "r²SCAN-D4": 4.54, "B2GP-PLYP-D3(BJ)": 4.9}, "agreement": "They agree on its sign, and span 0.50 eV (10% of ωB97M-V's).", "of_which_eV": {"zero-point": -0.19, "spin–orbit": 0.0}}, {"dissociative ionisation": "e⁻ + B(NH2)(NHtBu)2 → B(NH2)(NHtBu)⁺ + NHtBu + 2 e⁻", "eV": {"ωB97M-V": 10.15, "PBE0-D3(BJ)": 10.08, "r²SCAN-D4": 9.95, "B2GP-PLYP-D3(BJ)": 10.12}, "agreement": "They agree on its sign, and span 0.20 eV (2% of ωB97M-V's).", "of_which_eV": {"zero-point": -0.14, "spin–orbit": 0.0}, "dissociation_energy_of_B(NH2)(NHtBu)2⁺_into_these_in_ωB97M-V_eV": 2.43}, {"dissociative ionisation": "e⁻ + B(NH2)(NHtBu)2 → B(NH2)(NHtBu) + NHtBu⁺ (rearranged) + 2 e⁻", "eV": {"ωB97M-V": 9.95, "PBE0-D3(BJ)": 9.69, "r²SCAN-D4": 9.58, "B2GP-PLYP-D3(BJ)": 9.82}, "agreement": "They agree on its sign, and span 0.37 eV (4% of ωB97M-V's).", "of_which_eV": {"zero-point": -0.08, "spin–orbit": 0.0}, "dissociation_energy_of_B(NH2)(NHtBu)2⁺_into_these_in_ωB97M-V_eV": 2.22}, {"dissociative attachment": "e⁻ + B(NH2)(NHtBu)2 → B(NH2)(NHtBu)⁻ + NHtBu", "eV": {"ωB97M-V": 4.89, "PBE0-D3(BJ)": 4.78, "r²SCAN-D4": 4.58, "B2GP-PLYP-D3(BJ)": 4.87}, "agreement": "They agree on its sign, and span 0.31 eV (6% of ωB97M-V's).", "of_which_eV": {"zero-point": -0.27, "spin–orbit": 0.0}}, {"dissociative attachment": "e⁻ + B(NH2)(NHtBu)2 → B(NH2)(NHtBu) + NHtBu⁻", "eV": {"ωB97M-V": 4.3, "PBE0-D3(BJ)": 4.14, "r²SCAN-D4": 3.91, "B2GP-PLYP-D3(BJ)": 4.18}, "agreement": "They agree on its sign, and span 0.39 eV (9% of ωB97M-V's).", "of_which_eV": {"zero-point": -0.25, "spin–orbit": 0.0}}, {"ion pair": "e⁻ + B(NH2)(NHtBu)2 → B(NH2)(NHtBu)⁺ + NHtBu⁻ + e⁻", "eV": {"ωB97M-V": 9.42, "PBE0-D3(BJ)": 9.48, "r²SCAN-D4": 9.32, "B2GP-PLYP-D3(BJ)": 9.4}, "agreement": "They agree on its sign, and span 0.16 eV (2% of ωB97M-V's).", "of_which_eV": {"zero-point": -0.19, "spin–orbit": 0.0}}]}], "notes": ["In ωB97M-V the lowest dissociative ionisation here is e⁻ + B(NH2)(NHtBu)2 → B(NHtBu)2⁺ + NH2 + 2 e⁻, at 9.93 eV. Another is lower in PBE0-D3(BJ), r²SCAN-D4 and B2GP-PLYP-D3(BJ).", "In ωB97M-V the lowest dissociative attachment here is e⁻ + B(NH2)(NHtBu)2 → B(NH2)(NHtBu) + NHtBu⁻, at 4.30 eV. It's the lowest in the other methods too."]}, "structures": [{"species": "B(NH2)(NHtBu)2", "spin": "singlet", "in_ωB97X-D3(BJ)": {"parts": [{"part": "B", "count": 1, "Hirshfeld_charge_e": 0.18}, {"part": "NH2", "count": 1, "distances_Å": {"B–N": 1.436}, "Hirshfeld_charge_e": -0.08}, {"part": "NHtBu", "count": 2, "distances_Å": {"B–N": 1.438}, "Hirshfeld_charge_e": -0.05}], "angles_degrees": {"N–B–N": [117, 121, 122]}, "zero_point_energy_eV": 8.448, "atoms_Å": "B 0.000 0.000 0.000; N 0.849 1.007 0.571; H 1.495 0.842 1.319; H 0.890 1.940 0.202; C -2.204 0.616 -3.077; C -1.743 -0.336 -1.964; C -1.221 -1.629 -2.617; C -2.945 -0.641 -1.054; N -0.685 0.348 -1.216; H -1.366 0.859 -3.752; H -2.589 1.554 -2.647; H -3.003 0.159 -3.680; H -2.007 -2.115 -3.218; H -0.875 -2.359 -1.869; H -0.368 -1.403 -3.275; H -3.749 -1.135 -1.623; H -3.340 0.293 -0.627; H -2.664 -1.296 -0.217; H -0.373 1.193 -1.664; C -0.306 -3.206 2.064; C 0.302 -1.808 1.893; C 1.835 -1.934 1.922; C -0.186 -0.916 3.046; N -0.163 -1.288 0.603; H 0.004 -3.657 3.019; H 0.022 -3.875 1.251; H -1.407 -3.154 2.050; H 2.177 -2.585 1.102; H 2.179 -2.365 2.877; H 2.329 -0.959 1.797; H 0.146 -1.316 4.017; H -1.286 -0.867 3.044; H 0.190 0.112 2.949; H -0.653 -1.976 0.062"}}, {"species": "B(NH2)(NHtBu)2⁺", "spin": "doublet", "⟨S²⟩_in_ωB97M-V": 0.77, "starts_relaxed": {"by the learned potential": 38, "by DFT": 2}, "in_ωB97X-D3(BJ)": {"parts": [{"part": "B", "count": 1, "Hirshfeld_charge_e": 0.23, "Hirshfeld_spin": 0.0}, {"part": "NH2", "count": 1, "distances_Å": {"B–N": 1.4}, "Hirshfeld_charge_e": 0.0, "Hirshfeld_spin": -0.02}, {"part": "NHtBu", "count": 1, "distances_Å": {"B–N": 1.467}, "Hirshfeld_charge_e": 0.46, "Hirshfeld_spin": 0.62}, {"part": "NHtBu", "count": 1, "distances_Å": {"B–N": 1.435}, "Hirshfeld_charge_e": 0.32, "Hirshfeld_spin": 0.4}], "angles_degrees": {"N–B–N": [109, 125, 126]}, "zero_point_energy_eV": 8.453, "atoms_Å": "B 0.000 0.000 0.000; N 1.233 0.537 0.388; H 1.614 1.388 0.021; H 1.822 0.096 1.071; C -2.167 2.585 -1.475; C -0.903 1.785 -1.847; C 0.349 2.639 -1.665; C -1.007 1.272 -3.297; N -0.906 0.593 -0.990; H -2.120 2.936 -0.433; H -3.080 1.982 -1.607; H -2.244 3.461 -2.136; H 0.278 3.509 -2.332; H 1.260 2.088 -1.943; H 0.433 3.022 -0.637; H -1.070 2.133 -3.978; H -1.911 0.659 -3.444; H -0.124 0.675 -3.569; H -1.760 0.066 -1.147; C 1.247 -2.771 0.995; C -0.080 -2.179 1.497; C 0.098 -1.459 2.844; C -1.129 -3.286 1.631; N -0.585 -1.212 0.498; H 1.611 -3.510 1.723; H 2.029 -2.010 0.869; H 1.105 -3.280 0.030; H 0.834 -0.645 2.795; H 0.448 -2.182 3.596; H -0.857 -1.038 3.190; H -0.800 -4.034 2.366; H -1.282 -3.805 0.672; H -2.093 -2.879 1.977; H -1.487 -1.481 0.127"}}], "run_times": ["ωB97X-D3(BJ) relaxations of a neutral species, with its vibrations, and its single points in four functionals and with spin–orbit coupling, and its ions at that structure, its Hartree–Fock orbitals and its dipole in small fields, in PySCF, 2 runs (31 to 34 atoms): 1,465 to 1,525 s each on 16 vCPUs (Intel Xeon).", "search over the ions' shapes, conformers and spins, with the learned potential OrbMol-v2, 5 runs (3 to 34 atoms): 16 to 325 s each on 4 vCPUs (AMD EPYC, Intel Xeon).", "ωB97X-D3(BJ) relaxations of a cation, with its vibrations, and its single points in four functionals and with spin–orbit coupling, in PySCF, 2 runs (31 to 34 atoms): 1,367 to 2,762 s each on 16 vCPUs (AMD EPYC, Intel Xeon).", "ωB97X-D3(BJ) relaxations of an anion, in PySCF (34 atoms): 728 s on 16 vCPUs (AMD EPYC).", "ωB97X-D3(BJ) relaxations of an anion, with its vibrations, and its single points in four functionals and with spin–orbit coupling, in PySCF (31 atoms): 1,660 s on 16 vCPUs (Intel Xeon).", "ωB97X-D3(BJ) relaxations of a neutral species, with its vibrations, and its single points in four functionals and with spin–orbit coupling, and its ions at that structure, its Hartree–Fock orbitals and its dipole in small fields, in PySCF, 2 runs (3 to 15 atoms): 36 to 925 s each on 4 vCPUs (AMD EPYC).", "ωB97X-D3(BJ) relaxations of a cation, with its vibrations, and its single points in four functionals and with spin–orbit coupling, in PySCF, 2 runs (3 to 15 atoms): 22 to 662 s each on 4 vCPUs (AMD EPYC).", "ωB97X-D3(BJ) relaxations of an anion, with its vibrations, and its single points in four functionals and with spin–orbit coupling, in PySCF, 2 runs (3 to 15 atoms): 26 to 408 s each on 4 vCPUs (AMD EPYC).", "search over shapes, conformers and spins, with the learned potential OrbMol-v2 (19 atoms): 52 s on 4 vCPUs (AMD EPYC).", "ωB97X-D3(BJ) relaxations of a neutral species, with its vibrations, and its single points in four functionals and with spin–orbit coupling, and its ions at that structure, its Hartree–Fock orbitals and its dipole in small fields, in PySCF (19 atoms): 987 s on 8 vCPUs (AMD EPYC).", "ωB97X-D3(BJ) relaxations of a cation, with its vibrations, and its single points in four functionals and with spin–orbit coupling, in PySCF (19 atoms): 541 s on 8 vCPUs (AMD EPYC).", "ωB97X-D3(BJ) relaxations of an anion, with its vibrations, and its single points in four functionals and with spin–orbit coupling, in PySCF (19 atoms): 1,077 s on 8 vCPUs (AMD EPYC)."]}